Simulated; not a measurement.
{"formula": "Sc2InAl", "space_group": "Pmmm", "property": "magnetic moments under pressure", "method": {"name": "r²SCAN, from cells of slightly less and more volume with the shape and atoms relaxed, at 0 K", "program": "dft", "known_error": "In our tests of r²SCAN on three strongly magnetic metals, the net moment's fall with pressure was within 12% of the measured one in two of them, but three times too small in YFe₂, and in 29 crystals whose d ln m/d ln V was 1 or more, another meta-GGA found no magnetic order in half, and typically differed by a factor of two in the rest."}, "notes": ["The remaining notes are on the crystal's structure and ground state.", "r²SCAN can give a metal moments that are too large, or that the real one lacks, and can choose the wrong order."], "caution": "The crystal's structure or ground state is in some doubt; see the notes after the results.", "structure": {"cell": {"a": 3.136, "b": 4.27, "c": 6.209}, "sites": [["Sc", "2q", 0, 0, 0.2583], ["In", "1f", 0.5, 0.5, 0], ["Al", "1h", 0.5, 0.5, 0.5]], "relaxed_in": "r²SCAN", "starting_structure": "a calculated one from the Alexandria database"}, "values": {"log_moment_slope_with_log_volume": 0.71, "hydrostatic_bulk_modulus_GPa": 76.4}, "ground_state": {"method": "r²SCAN", "program": "dft", "energy_above_hull_meV_per_atom": 14, "magnetic_order": "antiferromagnetic"}, "notes_on_the_results": {"notes": ["With 2% less and more volume (steps of 0.02 in ln V), and the shape and atoms relaxed, in the same magnetic order, the pressure changes by +1.59 and −1.46 GPa, which is a bulk modulus of 76.4 GPa. Each 1% of volume changes a by 0.35%, b by 0.28% and c by 0.37%.", "The integral of the spin density's size, which is 0.24 μB per atom, changes by −1.41% when squeezed and by +1.44% when stretched, so d ln m/d ln V is 0.71.", "The remaining notes are on the crystal's structure and ground state.", "Another structure of this formula, one from Alexandria in space group P4/mmm, lies 5 meV per atom below the crystal."]}, "run_times": {"this_property": ["r²SCAN relaxation in a fixed cell, 8 runs (8 atoms, 528 k-points, spin-polarised): from 13 s to 42 s (both of those: 1 step) on 16 vCPUs (Intel Xeon), summing to 2.8 min."]}}